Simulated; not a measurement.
{"step": "Ru(tmm)(CO)3* → Ru(tmm)(CO)2* + CO*", "covered_by": "NH*, 15 in the cell, or 8.9 a nm²", "abbreviations": {"tmm": "trimethylenemethane, C4H6"}, "face": "Ru(10-15)", "about": "Part of a network of reactions for the thermal atomic layer deposition of Ru on itself. The slab was cut from the crystal at rev-vdW-DF2's lattice (a = 2.711, c = 4.276 Å), and is 7.2 Å thick, with its lowest 50% of atoms held. It has narrow (0001) terraces, between steps of both close-packed sorts. In rev-vdW-DF2's tests of this slab with Cl, CO and an adatom, a finer k-mesh than the energies' moved an energy of adsorption by up to 0.01 eV (0.6%), a wider cell (where the site was the same) by 0.01 eV (0.6%), and more held layers by 0.13 eV (7.0%), where the percentages are of those energies' mean size.", "method": "Plane-wave PAW DFT in our DFT code. rev-vdW-DF2 made the structures and vibrations, from starts that learned potentials proposed, and r²SCAN+rVV10, optB88-vdW and RPBE are single points on those structures. optB88-vdW is close kin to rev-vdW-DF2, so their agreement shows little. RPBE has no dispersion, so it binds large fragments too weakly, to the slab and to each other. A star marks what is adsorbed. Energies are electronic, with no zero-point energy unless they say so. PET-MAD ran with D3 dispersion. The slab is Ru100, with its lowest 50 atoms held, in a cell of 1.69 nm² by 25 Å, with a dipole correction. Its k-mesh is 2×2 shifted for structures and 2×2 shifted for energies, which are extrapolated from a Gaussian smearing of 0.2 eV. Each energy had a search for lower electronic states. rev-vdW-DF2's also tested for a magnet, and the other methods have spin only where it found one. In a bond or a structure the slab's atoms are marked (s) and the layer's (l), and z is from the slab's highest atom under the layer alone. Atoms count as bonded within 1.22 times the sum of their covalent radii plus 0.1 Å, and hollows of different stacking aren't told apart. Wavenumbers are with the slab held still, so by the reduced mass the stretch of a bond to one of its atoms is too low, by up to about half where that atom is much the lighter. The layer is held still too, so the stretch of a heavy atom's bond to one of its light atoms can be several times too low. The layer's copies are spectators, and whatever the equation names is added to them. Every structure has that same count, which stay whole on the slab but are arranged anew, and its energy is taken against the layer alone, as its own search arranged it, which needn't be the lowest way. What is added can squeeze the spectators into the rest of a small cell, which can cost more than on a wide face at this coverage. Only a metal atom that is added, bare or in a complex, may bond to spectators, and not if one of its ligands is their like. Any other bond to one counts as another species, and so as another step. Whether such a layer would form, or last at a process's temperature, isn't tested here. Each reactant and product is at its lowest found, in a cell of its own with the whole layer. But Ru(tmm)(CO)3* was sought by landing the free molecule, so a lower form may lie behind a barrier. A path may pass through such a form, and the values still count from the given one.", "the_layer_alone_in_rev-vdW-DF2": {"copies_by_their_bonds": {"N to 3 Ru": 11, "N to 2 Ru": 2, "N to 4 Ru": 2}}, "search": "The learned potential PET-MAD began 18 scans and 40 guesses with the bonds half made, tried tops in 64 further arrangements of the spectators, and refined the lowest. DFT tried 1 of its lowest paths, and a lower one may exist. Moves between sites, of the spectators too, are taken to be faster than the step.", "known_errors": ["Against 15 barriers of small molecules on Ru, Rh, Ir and NiAl, derived from measurements (three are those of functionals that match molecular beams, one of them RPBE), the mean absolute error was 0.41 eV (46% of the mean size) in rev-vdW-DF2, 0.50 (55%) in r²SCAN+rVV10, 0.35 (39%) in optB88-vdW and 0.16 (18%) in RPBE. On average rev-vdW-DF2 put the 7 from the gas 0.56 eV (77%) too low, the 5 splittings on the surface 0.29 eV (31%) too low and the 3 recombinations 0.28 eV (22%) too high. In rev-vdW-DF2, 29 differences between them of over 0.2 eV (0.87 on average) were 58% off, and 86% had the right sign. So rev-vdW-DF2 missed our pass mark (0.2 eV and 25%, with differences under 50% off and 85% right in sign). RPBE met it. Trends between faces are barely tested. No measured case had a halogen, a precursor or a large ligand, or was on Mo or a silicide.", "In all 26 whole reactions that were checked against tabulated enthalpies (of metal halides, carbonyls and RuO₄), all four methods put the way from the gaseous precursor to the film too far uphill, by a mean 1.6 to 1.9 eV a molecule (47% to 57% of the mean size). Their spread doesn't show this error, and how it's shared among the steps is unknown.", "That check is of clean faces. Among spectators only two values were checked, water's binding among O on Ru and CO's barrier to burning among O on Rh (with 0.44 of a layer, against the measured 0.5), and the mean absolute error was 0.18 eV (20% of the mean size) in rev-vdW-DF2, 0.33 (37%) in r²SCAN+rVV10, 0.18 (21%) in optB88-vdW and 0.27 (30%) in RPBE. These are too few for a pass.", "A lower arrangement may exist. A fragment that is no step's reactant has seldom had such a start.", "Of 161 random states and tops on covered faces, a search twice as long from another seed found one lower by over 0.1 eV for 29 (18%), by 1.12 eV at most, and only a higher one for 25. It found one for 1 of the 2 that had none.", "In 14 random cases with no spin in the narrower cells, VASP's r²SCAN+rVV10 gave the saddles' heights over their two ends within 0.008 eV of this program's on average (1.0% of their mean size), and 0.04 eV at worst."], "outcome": "The top is a saddle that was converged on DFT's forces, with a negative curvature along its mode. DFT relaxations from its two sides gave the structures before and after it. Those could stop at 0.05 eV/Å, so either may be a shelf and no true minimum.", "top_above_the_reactants_eV": {"covered": {"rev-vdW-DF2": 0.13, "r²SCAN+rVV10": 0.09, "optB88-vdW": 0.19, "RPBE": 0.21, "range": "0.12 eV, 77% of their mean size (0.10 eV without RPBE)"}, "clean": {"rev-vdW-DF2": 0.14, "r²SCAN+rVV10": 0.13, "optB88-vdW": 0.16, "RPBE": 0.27}}, "top_above_the_free_molecule_eV": {"covered": {"rev-vdW-DF2": -1.84, "r²SCAN+rVV10": -2.22, "optB88-vdW": -1.65, "RPBE": 1.53, "range": "3.75 eV, 207% of their mean size (0.57 eV without RPBE)", "signs": "differ, but only by RPBE's"}, "clean": {"rev-vdW-DF2": -4.63, "r²SCAN+rVV10": -5.29, "optB88-vdW": -4.43, "RPBE": -1.97}}, "rise_of_the_top_from_the_clean_face_eV": {"rev-vdW-DF2": 2.79, "r²SCAN+rVV10": 3.08, "optB88-vdW": 2.77, "RPBE": 3.5, "range": "0.73 eV, 24% of their mean size (0.31 eV without RPBE)", "signs": "agree"}, "entrance": "PET-MAD pressed the molecule through the layer onto the slab and lifted it off in several ways, and DFT relaxed only the highest point of the lowest one or two, with the height of its centre held and springs that keep its bonds from stretching far, which can raise it. A point whose layer then moved by over 0.8 Å is passed over, so the easiest way in may be lower. It lay 4.0 Å from the slab, and at 0.09 eV against the free molecule in rev-vdW-DF2. So no clear barrier over the gas was seen, but the potential may hide one further in.", "rates": {"about": "By transition-state theory, at kT/h over the highest in free energy of the top and the two sides, with no tunnelling, diffusion or count of equivalent paths. Where two fragments meet, a constant is per site, and is to be multiplied by both coverages. The adsorbate's atoms vibrate harmonically on a rigid slab, with imaginary modes and those under 50 cm⁻¹ raised to that, which understates the entropy of what is loosely bound. They leave out the layer's own vibrations and the entropy of its arrangements. The products apart have no energy here, so no rise to them is counted.", "°C": [200, 300, 400], "forward": {"rev-vdW-DF2_zero_point_change_to_the_top_eV": -0.02, "rev-vdW-DF2_prefactor_over_the_top_at_300_°C_per_s": "3.9e+12", "log10_rate_constant_per_s": {"rev-vdW-DF2": [11.4, 11.7, 11.8], "r²SCAN+rVV10": [11.8, 12.0, 12.1], "optB88-vdW": [10.8, 11.2, 11.4], "RPBE": [10.6, 10.9, 11.2], "range": [1.2, 1.1, 0.9], "range_without_RPBE": [1.0, 0.8, 0.7]}}, "from_the_gas": {"about": "Of an ideal gas that is trapped at every collision, and then either leaves or takes this step, on 15 sites a nm². It assumes a free way to where the path begins, which may be a ready hole in the layer, so the real chance may be orders of magnitude lower.", "collisions_per_site_and_s_at_10_Pa": [5200.0, 4700.0, 4400.0], "log10_chance_per_collision_if_the_way_in_is_free": {"rev-vdW-DF2": [0.0, 0.0, 0.0], "r²SCAN+rVV10": [0.0, 0.0, 0.0], "optB88-vdW": [0.0, 0.0, 0.0], "RPBE": [-23.7, -20.8, -18.7], "range": [23.7, 20.8, 18.7], "range_without_RPBE": [0.0, 0.0, 0.0]}}}, "in_rev-vdW-DF2": {"apart": {"Ru(tmm)(CO)3*": "Ru to 5 Ru; C to 1 Ru (×5)"}, "along_the_path": {"before": {"eV_against_the_top_on_the_structures_mesh": -0.04, "parting_Ru1–O13_Å": 2.33, "bonded": "Ru to 5 Ru; C to 1 Ru (×4); C to 3 Ru"}, "top": {"eV_against_the_top_on_the_structures_mesh": 0.0, "parting_Ru1–O13_Å": 2.65, "bonded": "Ru to 5 Ru; C to 1 Ru (×4); C to 3 Ru"}, "after": {"eV_against_the_top_on_the_structures_mesh": -0.56, "parting_Ru1–O13_Å": 4.32, "bonded": "Ru to 5 Ru; C to 1 Ru (×4); C to 2 Ru"}}, "at_the_top": {"bonds_to_the_slab_Å": {"Ru1–Ru(s)": [2.66, 2.83, 2.92, 2.95, 3.04], "C2–Ru(s)": [2.18], "C5–Ru(s)": [2.34], "C9–Ru(s)": [2.2], "C12–Ru(s)": [2.02, 2.03, 2.25], "C14–Ru(s)": [1.98]}, "own_bonds_Å": {"C2–C5": 1.48, "Ru1–C6": 2.17, "C5–C6": 1.46, "C5–C9": 1.43, "C12–O13": 1.22, "Ru1–C14": 2.04, "C14–O15": 1.19, "Ru1–C16": 1.85, "C16–O17": 1.17}, "bader_charge_e": -1.17, "bader_charges_e": {"Ru1": 0.5, "C2": -0.12, "C5": -0.07, "C6": -0.12, "C9": -0.15, "C12": 0.49, "O13": -1.11, "C14": 0.73, "O15": -1.13, "C16": 0.86, "O17": -1.15}, "work_function_eV": {"the_layer_alone": 3.31, "with_it": 4.18}, "wavenumbers_cm-1": "116i 84 87 89 114 125 128 146 177 198 223 246 299 311 347 380 405 423 432 447 457 466 494 498 500 573 602 705 731 763 849 887 969 996 1028 1054 1076 1281 1324 1390 1428 1443 1527 1737 1869 2929 2992 3003 3007 3077 3099", "to_the_nearest_spectators_Å": ["O17–H(l) 2.31", "O17–H(l) 2.45", "Ru1–H(l) 2.60"], "structure_Å": "Ru1 0.00 0.00 1.19; C2 3.01 -2.34 2.12; H3 3.89 -2.49 2.77; H4 2.25 -3.09 2.35; C5 2.50 -0.96 2.26; C6 1.18 -0.71 2.86; H7 0.68 -1.63 3.18; H8 1.19 0.05 3.64; C9 3.42 0.09 1.99; H10 4.48 -0.16 1.99; H11 3.19 1.09 2.36; C12 -1.72 -2.61 0.95; O13 -1.08 -2.30 1.95; C14 0.73 1.77 1.90; O15 0.85 2.30 2.96; C16 -1.44 0.42 2.28; O17 -2.26 0.76 3.04; Ru(s) 0.58 0.17 -1.67; Ru(s) -1.96 0.26 -1.01; Ru(s) -0.72 -2.01 -0.98; Ru(s) 1.24 2.04 0.01; Ru(s) 2.55 -0.32 0.00; Ru(s) 3.77 -2.68 0.10; Ru(s) -3.23 -1.82 -0.13; Ru(s) -1.88 -4.30 -0.15; H(l) -3.85 -0.72 2.24; H(l) -3.72 2.29 1.81; H(l) -1.35 2.20 0.88"}}, "notes": ["On the clean face, the saddle's mode hardly changes the reacting Ru–O distance, so it's mainly another motion, such as a turn, a slide or an approach to the slab.", "In RPBE the reactant lies above the free molecule at this structure, so barriers and rates from that state mean little there."], "doubts": ["Some of these results are doubtful; see the notes after them."], "notes_on_the_results": {"doubts": ["On PET-MAD 10 of 64 starts of Ru(tmm)(CO)3* on the clean face broke up, so it may split as it lands. Its state is only the lowest that stayed whole."]}, "run_times": ["a search for a fragment's layers with the learned potential PET-MAD (170 atoms): 4,888 s on 16 vCPUs (AMD EPYC).", "anneals by molecular dynamics, and relaxations with a learned potential, and not DFT (130 atoms): 36 s on one shared H100.", "relaxations with a learned potential, and not DFT (130 atoms): 1 s on one shared H100.", "rev-vdW-DF2 relaxation of a slab in our DFT code, 4 runs (130 atoms): 143 to 229 s each on 16 vCPUs (AMD EPYC).", "rev-vdW-DF2 single point on a slab in our DFT code, with a search for lower electronic states, 4 runs (130 to 147 atoms): 70 to 924 s each on 16 vCPUs (AMD EPYC).", "a search for a fragment's poses with the learned potential PET-MAD (117 atoms): 899 s on 16 vCPUs (AMD EPYC).", "a search for a step's saddles with the learned potential PET-MAD, 2 runs (117 to 147 atoms): 1,030 to 2,530 s each on 16 vCPUs (AMD EPYC).", "a search for a fragment's poses among spectators with the learned potential PET-MAD (147 atoms): 2,587 s on 16 vCPUs (Intel Xeon).", "rev-vdW-DF2 search for a saddle and its ends in our DFT code, with the learned potential PET-MAD choosing the steps (147 atoms): 1,958 s on 16 vCPUs (Intel Xeon).", "r²SCAN+rVV10 single point on a slab in our DFT code, with a search for lower electronic states, 2 runs (130 to 147 atoms): 391 to 1,388 s each on 16 vCPUs (AMD EPYC, Intel Xeon).", "optB88-vdW single point on a slab in our DFT code, with a search for lower electronic states, 2 runs (130 to 147 atoms): 79 to 204 s each on 16 vCPUs (AMD EPYC, Intel Xeon).", "RPBE single point on a slab in our DFT code, with a search for lower electronic states, 2 runs (130 to 147 atoms): 69 to 73 s each on 16 vCPUs (AMD EPYC).", "rev-vdW-DF2 force constants of an adsorbate by finite differences in our DFT code, 3 runs (147 atoms): 1,038 to 1,574 s each on 16 vCPUs (AMD EPYC)."]}